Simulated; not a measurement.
{"layers_of": "Cl", "formula": "Cl", "series": "Only the coverage changes.", "face": "C49-TiSi₂(021)", "about": "Part of a network of reactions for the thermal atomic layer deposition of TiSi2 on itself. The slab was cut from the crystal at rev-vdW-DF2's lattice (a = 3.537, b = 13.585, c = 3.572 Å), and is 8.6 Å thick, with its lowest 56% of atoms held and Si outermost. In rev-vdW-DF2 it had the lowest surface energy, by only 0.1%, of 34 endings of 9 low-index faces that aren't polar, each in its smallest cell, at chemical potentials midway between those of the film's equilibria with its two neighbouring solids. In rev-vdW-DF2's tests of this slab with Cl, CO and an adatom, a finer k-mesh than the energies' moved an energy of adsorption by up to 0.010 eV (0.7%), a wider cell (where the site was the same) by 0.01 eV (0.8%), and more held layers by 0.04 eV (3.3%), where the percentages are of those energies' mean size. By rev-vdW-DF2's static energies this ending would take up more Si even at the film's Si-poor limit, so a lone fragment here binds to a face that would probably be partly covered. The solid TiSi2 of a cycle's reactions is the usual form, against which this one's static energy is -0.015 eV an atom in rev-vdW-DF2. The film is taken to be this form of the crystal, though it may grow in another, or be amorphous.", "method": "Plane-wave PAW DFT in our DFT code. rev-vdW-DF2 made the structures and vibrations, from starts that learned potentials proposed, and r²SCAN+rVV10, optB88-vdW and RPBE are single points on those structures. optB88-vdW is close kin to rev-vdW-DF2, so their agreement shows little. RPBE has no dispersion, so it binds large fragments too weakly, to the slab and to each other. A star marks what is adsorbed. Energies are electronic, with no zero-point energy unless they say so. PET-MAD ran with D3 dispersion. The slab is Ti30Si60, with its lowest 50 atoms held, in a cell of 1.36 nm² by 25 Å, with a dipole correction. Its k-mesh is 2×2 shifted for structures and 3×3 for energies, which are extrapolated from a Gaussian smearing of 0.2 eV. Each energy had a search for lower electronic states. rev-vdW-DF2's also tested for a magnet, and the other methods have spin only where it found one. Each layer is the lowest that was found with every copy whole and touching the slab, and with no atom of the slab over about 1.8 Å from its site. It has to repeat with the cell, so an order that doesn't fit is missed. Copies may not come within bonding distance, of about 1.25 single bonds, except by metal, Si or B atoms, or as bare P. Nothing here tests a layer against breaking up, or against a compound of the film.", "known_errors": ["Against 9 binding energies of H, O and small molecules on Ru, Rh and Ir, derived from measurements, the mean absolute error was 0.33 eV (29% of the mean size) in rev-vdW-DF2, 0.49 (43%) in r²SCAN+rVV10, 0.33 (29%) in optB88-vdW and 0.29 (25%) in RPBE. In rev-vdW-DF2, all of them were too strong. RPBE's error is mostly that of NH₃ and two alkanes, which it binds too weakly or not at all. In rev-vdW-DF2, 7 differences between them of over 0.2 eV (0.61 on average) were 25% off, and 100% had the right sign. So rev-vdW-DF2 missed our pass mark (0.2 eV and 25%, with differences under 50% off and 85% right in sign). Trends between faces are barely tested. No measured case had a halogen, a precursor or a large ligand, or was on Mo or a compound.", "Against the 7 densest layers seen in vacuum on Ru and Rh, the mean absolute error was 0.10 of a layer (17% of the mean size) in rev-vdW-DF2, 0.14 (23%) in r²SCAN+rVV10, 0.10 (17%) in optB88-vdW and 0.08 (14%) in RPBE. Ours end where one more molecule binds by under 30 kT, partly at assumed temperatures, and Cl's and Br's were 56% and 31% too dense in rev-vdW-DF2, though slow sticking may limit the measured ones. Against 2 measured falls of binding with coverage on Ru, the mean absolute error was 0.18 eV (41% of the mean size) in rev-vdW-DF2, 0.15 (34%) in r²SCAN+rVV10, 0.18 (40%) in optB88-vdW and 0.07 (16%) in RPBE. So rev-vdW-DF2 met our pass mark (20% in the layers, and 0.2 eV and 50% in the falls). No measured case was of a large ligand, or on Mo or a compound.", "For 42 random fragments and faces, a search twice as long from another seed differed by 0.010 eV a copy on average over 216 counts (4% of their mean change with coverage), and 0.24 at worst, where no atom of the slab had moved by over 0.8 Å. Where one had, it was 0.037 eV a copy on average over 69 counts (11% of their mean change with coverage), and 0.23 at worst.", "In 54 random cases with no spin in the narrower cells, VASP's r²SCAN+rVV10 gave the changes in a copy's mean energy with coverage within 0.011 eV of this program's on average (2.4% of their mean size), and 0.05 eV at worst."], "search": "At each count the learned potential PET-MAD began 64 to 80 relaxations, of ordered and random arrangements and of changes to the lowest. Another learned potential also ranked the lowest, with short anneals. DFT relaxed up to 4 of each count, and a lower one may exist.", "reaction": "½ Cl2(g) → Cl*", "how_to_read": "A further copy's energy is the mean for those added since the row before. Structures have z from the clean slab's highest atom. Only the last listed copy vibrates, with everything else still, and it needn't be a typical one.", "clean_face_in_rev-vdW-DF2": {"sides_Å": [[11.71, 0.0], [-1.65, 11.59]], "repeats_of_its_smallest_cell": 5, "work_function_eV": 4.95, "highest_atoms_Å": "Si 8.72 1.95 -2.32; Si 6.04 4.27 -2.32; Si 9.74 11.22 -2.32; Si 0.70 8.90 -2.32; Si 3.37 6.58 -2.32; Si 4.95 11.10 -1.83; Si 3.93 1.83 -1.83; Si 7.62 8.78 -1.83; Si 10.29 6.46 -1.83; Si 1.26 4.14 -1.83; Ti 3.24 9.13 -1.30; Ti 0.57 11.44 -1.30; Ti 5.91 6.81 -1.30; Ti 8.58 4.49 -1.31; Ti 11.25 2.17 -1.31; Ti 6.46 2.05 -1.03; Ti 3.79 4.37 -1.03; Ti 7.48 11.32 -1.03; Ti 10.16 9.00 -1.03; Ti 1.12 6.68 -1.03; Si 4.80 0.13 -0.28; Si 2.12 2.45 -0.28; Si 5.81 9.41 -0.28; Si 8.49 7.08 -0.28; Si -0.55 4.76 -0.28; Si 0.87 9.10 0.00; Si 9.91 11.42 0.00; Si 3.55 6.78 0.00; Si 6.22 4.46 0.00; Si 8.89 2.14 0.00"}, "layers": [{"copies": 1, "per_nm²": 0.7, "each_further_copy_eV": {"rev-vdW-DF2": -2.36, "r²SCAN+rVV10": -2.55, "optB88-vdW": -2.35, "RPBE": -1.94, "range": "0.61 eV, 27% of their mean size (0.20 eV without RPBE)", "signs": "agree"}, "in_rev-vdW-DF2": {"copies_by_their_bonds": {"Cl to 1 Si and 1 Ti": 1}, "bonds_to_the_slab_Å": {"Cl–Si": "2.18", "Cl–Ti": "2.57"}, "mean_bader_charge_e": -0.72, "work_function_eV": 4.89, "largest_move_of_a_slab_atom_Å": 0.31, "the_last_copy's_wavenumbers_cm-1": "104 143 281", "structure_Å": "Cl 5.56 1.01 1.19"}}, {"copies": 5, "per_nm²": 3.7, "each_further_copy_eV": {"rev-vdW-DF2": -2.3, "r²SCAN+rVV10": -2.49, "optB88-vdW": -2.3, "RPBE": -1.86, "range": "0.63 eV, 28% of their mean size (0.19 eV without RPBE)", "signs": "agree"}, "mean_of_all_copies_eV": {"rev-vdW-DF2": -2.32, "r²SCAN+rVV10": -2.5, "optB88-vdW": -2.31, "RPBE": -1.88}, "in_rev-vdW-DF2": {"copies_by_their_bonds": {"Cl to 1 Si and 1 Ti": 5}, "bonds_to_the_slab_Å": {"Cl–Si": "2.18", "Cl–Ti": "2.59"}, "to_the_nearest_other_copy_Å": "3.53 to 3.54", "mean_bader_charge_e": -0.71, "work_function_eV": 4.62, "largest_move_of_a_slab_atom_Å": 0.36, "the_last_copy's_wavenumbers_cm-1": "124 137 277", "structure_Å": "Cl 9.21 7.92 1.19; Cl 2.85 3.28 1.19; Cl 6.54 10.24 1.19; Cl 5.52 0.96 1.19; Cl 0.17 5.60 1.19"}}, {"copies": 7, "per_nm²": 5.2, "each_further_copy_eV": {"rev-vdW-DF2": -2.04, "r²SCAN+rVV10": -2.2, "optB88-vdW": -2.09, "RPBE": -1.81, "range": "0.39 eV, 19% of their mean size (0.16 eV without RPBE)", "signs": "agree"}, "mean_of_all_copies_eV": {"rev-vdW-DF2": -2.24, "r²SCAN+rVV10": -2.42, "optB88-vdW": -2.25, "RPBE": -1.86}, "in_rev-vdW-DF2": {"copies_by_their_bonds": {"Cl to 1 Si and 1 Ti": 5, "Cl to 1 Si": 2}, "bonds_to_the_slab_Å": {"Cl–Si": "2.13 to 2.17", "Cl–Ti": "2.58 to 2.60"}, "to_the_nearest_other_copy_Å": "3.50 to 4.06", "mean_bader_charge_e": -0.71, "work_function_eV": 5.13, "largest_move_of_a_slab_atom_Å": 0.36, "the_last_copy_is_bonded": "Cl to 1 Si and 1 Ti", "the_last_copy's_wavenumbers_cm-1": "127 141 283", "structure_Å": "Cl 0.19 5.59 1.19; Cl 5.51 0.95 1.19; Cl 9.21 7.94 1.19; Cl 6.56 10.23 1.19; Cl 3.83 7.11 2.19; Cl 11.84 0.16 2.19; Cl 2.84 3.30 1.19"}}, {"copies": 10, "per_nm²": 7.4, "each_further_copy_eV": {"rev-vdW-DF2": -1.89, "r²SCAN+rVV10": -2.04, "optB88-vdW": -1.93, "RPBE": -1.58, "range": "0.46 eV, 25% of their mean size (0.15 eV without RPBE)", "signs": "agree"}, "mean_of_all_copies_eV": {"rev-vdW-DF2": -2.13, "r²SCAN+rVV10": -2.3, "optB88-vdW": -2.15, "RPBE": -1.77}, "in_rev-vdW-DF2": {"copies_by_their_bonds": {"Cl to 1 Si and 1 Ti": 5, "Cl to 1 Si": 5}, "bonds_to_the_slab_Å": {"Cl–Si": "2.10 to 2.17", "Cl–Ti": "2.60"}, "to_the_nearest_other_copy_Å": "3.53 to 3.54", "mean_bader_charge_e": -0.7, "work_function_eV": 5.59, "largest_move_of_a_slab_atom_Å": 0.34, "the_last_copy_is_bonded": "Cl to 1 Si and 1 Ti", "the_last_copy's_wavenumbers_cm-1": "128 142 287", "structure_Å": "Cl 0.18 5.60 1.19; Cl 6.54 10.24 1.19; Cl 1.17 9.44 2.17; Cl 0.14 0.16 2.17; Cl 6.51 4.80 2.17; Cl 3.84 7.12 2.17; Cl 9.18 2.48 2.17; Cl 2.85 3.28 1.19; Cl 5.52 0.96 1.19; Cl 9.22 7.92 1.19"}}, {"copies": 12, "per_nm²": 8.8, "mean_of_all_copies_eV": {"rev-vdW-DF2": -2.04, "r²SCAN+rVV10": -2.21, "optB88-vdW": -2.07, "RPBE": -1.64}, "in_rev-vdW-DF2": {"copies_by_their_bonds": {"Cl to 1 Si": 6, "Cl to 1 Si and 1 Ti": 4, "Cl to 1 Si and 2 Ti": 2}, "bonds_to_the_slab_Å": {"Cl–Si": "2.09 to 2.32", "Cl–Ti": "2.51 to 2.84"}, "to_the_nearest_other_copy_Å": "3.06 to 3.58", "mean_bader_charge_e": -0.7, "work_function_eV": 5.58, "largest_move_of_a_slab_atom_Å": 1.04, "the_last_copy_is_bonded": "Cl to 1 Si", "the_last_copy's_wavenumbers_cm-1": "93 124 324", "structure_Å": "Cl 3.74 7.07 2.21; Cl 6.12 10.17 1.30; Cl 9.14 10.35 0.86; Cl 2.97 3.34 1.14; Cl 0.18 5.17 1.30; Cl 8.58 7.18 1.64; Cl 9.14 2.38 2.21; Cl 6.32 4.58 2.22; Cl 5.56 1.10 1.14; Cl 1.86 10.20 2.42; Cl -0.07 8.18 0.86; Cl 0.81 0.95 2.42"}}, {"copies": 15, "per_nm²": 11.1, "mean_of_all_copies_eV": {"rev-vdW-DF2": -1.89, "r²SCAN+rVV10": -2.06, "optB88-vdW": -1.92, "RPBE": -1.43}, "in_rev-vdW-DF2": {"copies_by_their_bonds": {"Cl to 1 Si": 7, "Cl to 1 Si and 2 Ti": 4, "Cl to 1 Si and 1 Ti": 4}, "bonds_to_the_slab_Å": {"Cl–Si": "2.06 to 2.34", "Cl–Ti": "2.49 to 2.76"}, "to_the_nearest_other_copy_Å": "2.91 to 3.30", "mean_bader_charge_e": -0.7, "work_function_eV": 5.28, "largest_move_of_a_slab_atom_Å": 1.64, "the_last_copy_is_bonded": "Cl to 1 Si and 2 Ti", "the_last_copy's_wavenumbers_cm-1": "195 201 240", "structure_Å": "Cl 1.96 9.96 2.38; Cl 8.23 1.00 0.92; Cl 8.59 4.10 1.03; Cl 0.17 5.33 1.22; Cl 1.08 0.42 2.35; Cl 6.14 6.00 2.84; Cl 11.61 8.26 0.81; Cl 2.59 3.28 1.23; Cl 3.10 6.87 2.27; Cl 8.80 7.27 1.55; Cl 10.44 2.44 2.85; Cl 5.25 0.77 1.23; Cl 5.54 3.65 0.89; Cl 5.78 9.49 1.71; Cl 8.93 10.33 0.79"}}, {"copies": 16, "per_nm²": 11.8, "mean_of_all_copies_eV": {"rev-vdW-DF2": -1.77, "r²SCAN+rVV10": -1.9, "optB88-vdW": -1.79, "RPBE": -1.29}, "in_rev-vdW-DF2": {"copies_by_their_bonds": {"Cl to 1 Si and 1 Ti": 9, "Cl to 1 Si": 6, "Cl to 1 Si and 2 Ti": 1}, "bonds_to_the_slab_Å": {"Cl–Si": "2.09 to 2.46", "Cl–Ti": "2.46 to 2.71"}, "to_the_nearest_other_copy_Å": "3.03 to 3.28", "mean_bader_charge_e": -0.68, "work_function_eV": 5.54, "largest_move_of_a_slab_atom_Å": 1.55, "the_last_copy_is_bonded": "Cl to 1 Si", "the_last_copy's_wavenumbers_cm-1": "139 152 297", "structure_Å": "Cl 3.55 9.72 1.19; Cl 2.78 3.44 1.10; Cl 2.78 0.22 1.22; Cl 8.94 5.42 2.79; Cl 6.68 10.08 1.10; Cl -0.11 -0.48 2.27; Cl 5.71 1.17 1.17; Cl 0.25 5.68 1.07; Cl 8.71 1.04 3.06; Cl 6.54 7.05 1.25; Cl 9.48 8.01 1.06; Cl -0.58 2.52 1.39; Cl 8.13 3.03 0.71; Cl 3.41 6.70 2.22; Cl 5.74 4.24 2.30; Cl 0.71 8.80 2.25"}}, {"copies": 17, "per_nm²": 12.5, "mean_of_all_copies_eV": {"rev-vdW-DF2": -1.7, "r²SCAN+rVV10": -1.83, "optB88-vdW": -1.72, "RPBE": -1.19}, "in_rev-vdW-DF2": {"copies_by_their_bonds": {"Cl to 1 Si": 9, "Cl to 1 Si and 2 Ti": 5, "Cl to 2 Si and 1 Ti": 2, "Cl to 2 Si and 2 Ti": 1}, "bonds_to_the_slab_Å": {"Cl–Si": "2.07 to 2.71", "Cl–Ti": "2.36 to 2.76"}, "to_the_nearest_other_copy_Å": "2.91 to 3.12", "mean_bader_charge_e": -0.68, "work_function_eV": 5.36, "largest_move_of_a_slab_atom_Å": 1.38, "the_last_copy_is_bonded": "Cl to 1 Si", "the_last_copy's_wavenumbers_cm-1": "133 142 328", "structure_Å": "Cl -0.33 8.05 0.82; Cl 0.11 0.69 2.56; Cl 2.64 8.43 0.66; Cl 5.03 0.06 1.64; Cl 2.78 2.19 1.78; Cl 8.79 10.34 0.70; Cl 4.58 6.86 2.86; Cl 5.72 9.64 1.65; Cl 8.14 7.71 1.78; Cl 2.68 5.44 0.82; Cl 0.27 3.50 1.11; Cl 9.78 5.40 1.10; Cl 5.30 3.20 0.70; Cl 7.79 0.89 0.67; Cl 9.31 2.64 2.54; Cl 7.02 4.85 2.55; Cl 0.79 10.14 2.85"}}], "denser_layers": "With 18 copies PET-MAD's relaxations left no such layer: one of the slab's atoms left its site (32 starts). DFT didn't try that count. So the last row is where the search ended, and a real layer may saturate before or after it.", "unevenness": "In rev-vdW-DF2 these counts lie above patches of a thinner and a denser layer: 16 (0.30 eV a cell). Either the copies gather into islands, or the denser layer rebuilds the face, or the cell or the search missed a lower arrangement.", "lower_structures": ["In rev-vdW-DF2, with 15 in the cell, a start in which one of the slab's atoms left its site ended 0.69 eV a cell lower, so that layer is at best metastable.", "In rev-vdW-DF2, with 16 in the cell, a start in which one of the slab's atoms left its site ended 1.50 eV a cell lower, so that layer is at best metastable."], "whether_the_methods_agree_on_further_copies": {"margin_eV": 0.05, "on_each_member's_sign": {"agree": 4, "disagree": 0}, "on_each_pair's_order": {"agree": 6, "disagree": 0}}, "doubts": ["Some of these results are doubtful; see the notes after them."], "notes_on_the_results": {"doubts": ["With 12, 15, 16, 17 in the cell, atoms of the slab move by up to 1.6 Å, which the listed structures don't show. So those energies include a lifting of atoms or a rebuilding of the face, which wasn't searched for itself. They can lie several eV a cell above the lowest, so no further copy's energy is listed between such a row and the next."]}, "run_times": ["a search for a fragment's layers with the learned potential PET-MAD (110 atoms): 2,805 s on 16 vCPUs (AMD EPYC).", "anneals by molecular dynamics, and relaxations with a learned potential, and not DFT, 8 runs (91 to 107 atoms): 98 to 122 s each on one shared H100.", "relaxations with a learned potential, and not DFT, 8 runs (91 to 107 atoms): 1 to 3 s each on one shared H100.", "rev-vdW-DF2 relaxation of a slab in our DFT code, 26 runs (90 to 107 atoms): 52 to 425 s each on 16 vCPUs (AMD EPYC, Intel Xeon).", "rev-vdW-DF2 single point on a slab in our DFT code, with a search for lower electronic states, 10 runs (90 to 107 atoms): 31 to 1,596 s each on 16 vCPUs (AMD EPYC, Intel Xeon).", "r²SCAN+rVV10 single point on a slab in our DFT code, with a search for lower electronic states, 9 runs (90 to 107 atoms): 119 to 594 s each on 16 vCPUs (AMD EPYC, Intel Xeon).", "optB88-vdW single point on a slab in our DFT code, with a search for lower electronic states, 9 runs (90 to 107 atoms): 33 to 143 s each on 16 vCPUs (AMD EPYC, Intel Xeon).", "RPBE single point on a slab in our DFT code, with a search for lower electronic states, 9 runs (90 to 107 atoms): 32 to 141 s each on 16 vCPUs (AMD EPYC, Intel Xeon).", "rev-vdW-DF2 force constants of an adsorbate by finite differences in our DFT code, 8 runs (91 to 107 atoms): 70 to 222 s each on 16 vCPUs (AMD EPYC, Intel Xeon)."]}